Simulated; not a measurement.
{"formula": "Mg6In5Al", "space_group": "Immm", "property": "electric field gradients and quadrupole couplings", "method": {"name": "r²SCAN", "program": "dft", "known_error": "In our tests on 74 crystals, 83 quadrupole couplings of various elements lay typically 10% from the measured ones, and within 25% four times in five, though small ones can be far off."}, "notes": ["The gradients are for atoms at rest. Vzz is the tensor's principal value of largest size. A coupling is the size of eQVzz/h, for the isotope's tabulated quadrupole moment Q (Stone, IAEA, INDC(NDS)-0833, 2021). A site's number counts its element's sites in the structure's order.", "Spin–orbit coupling is left out, which can move the gradients at and beside In. In our tests it moved some heavy elements' by next to nothing, and Bi's in Bi₂Se₃ by over half."], "caution": "Some of these results are doubtful; see the notes after them.", "values": {"sites": {"Mg1": {"Vzz_1e21_V_per_m2": -0.07, "asymmetry": 0.97, "isotope": "25Mg", "quadrupole_coupling_size_MHz": 0.317, "highest_NQR_line_MHz": 0.084}, "Mg2": {"Vzz_1e21_V_per_m2": 0.11, "asymmetry": 0.1, "isotope": "25Mg", "quadrupole_coupling_size_MHz": 0.511, "highest_NQR_line_MHz": 0.153}, "In1": {"Vzz_1e21_V_per_m2": -4.3, "asymmetry": 0.05, "isotope": "115In", "quadrupole_coupling_size_MHz": 80.3, "highest_NQR_line_MHz": 13.4}, "In2": {"Vzz_1e21_V_per_m2": -4.95, "asymmetry": 0.04, "isotope": "115In", "quadrupole_coupling_size_MHz": 92.4, "highest_NQR_line_MHz": 15.4}, "In3": {"Vzz_1e21_V_per_m2": -3.27, "asymmetry": 0.35, "isotope": "115In", "quadrupole_coupling_size_MHz": 61.0, "highest_NQR_line_MHz": 10.1}, "Al": {"Vzz_1e21_V_per_m2": -0.76, "asymmetry": 0.17, "Vzz_axis": "along b", "isotope": "27Al", "quadrupole_coupling_size_MHz": 2.68, "highest_NQR_line_MHz": 0.8}}}, "structure": {"cell": {"a": 4.492, "b": 8.702, "c": 13.522}, "sites": [["Mg", "4g", 0, 0.2522, 0], ["Mg", "8l", 0, 0.2478, 0.3353], ["In", "2b", 0, 0.5, 0.5], ["In", "4i", 0, 0, 0.1683], ["In", "4j", 0.5, 0, 0.3407], ["Al", "2c", 0.5, 0.5, 0]], "relaxed_in": "r²SCAN", "starting_structure": "a calculated one from the Alexandria database"}, "ground_state": {"method": "r²SCAN", "program": "dft", "energy_above_hull_meV_per_atom": 17, "magnetic_order": "none"}, "notes_on_the_results": {"notes": ["At Al, a coarser mesh of k-points changes the gradient by 6%.", "By Löwdin's projections, Al's p orbital along the axis of Vzz holds 1.11 electrons, and the two across it 0.82 each on average. These counts move charge from anions to cations, so they compare only between sites with like neighbours, and to about 0.03 electron. In our tests such counts followed large changes of a gradient, but not always those of about 10%.", "At Mg1, Mg2, In1, In2 and In3, a coarser mesh of k-points may change the gradient by up to a quarter, or by 0.04 × 10²¹ V/m² where it is small.", "Where the asymmetry is near 1, Vzz's sign and axis say little."]}, "run_times": {"this_property": ["r²SCAN single point with electric field gradients (12 atoms, 768 k-points): 13 s on 16 vCPUs (AMD EPYC).", "r²SCAN single point with electric field gradients (12 atoms, 324 k-points): 23 s on 4 vCPUs (AMD EPYC).", "r²SCAN single point (12 atoms, 324 k-points): 35 s on 4 vCPUs (AMD EPYC).", "Together these used 7.3 vCPU-minutes."]}}